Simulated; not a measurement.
{"formula": "Rb6Zn2O5", "space_group": "C2/m", "property": "refractive index and optical absorption", "method": {"name": "r²SCAN by independent particles, moved to HSE06's gap, without excitons, local fields, phonons or spin–orbit coupling", "program": "dft", "known_error": "In our tests on 54 crystals with direct gaps over 1.2 eV, it missed the refractive index measured below the gap by 3% on average, while Abbe numbers were about a quarter too high, and absorption near the edge was often only half the measured."}, "notes": ["The onsets share the error of HSE06's gap. In our tests on 31 oxides and halides of Zn, Cd, Ga, In, Ge, Sn or Sb, HSE06's gap was nearly always narrower than the measured one, by 0.55 eV on average.", "The remaining notes are on the crystal's structure and ground state.", "The gap of an oxide of Zn, Cd, In or tetravalent Sn in r²SCAN is often half the real one."], "values": {"refractive_index_at_long_wavelengths": 1.74, "electronic_permittivity": 3.02, "refractive_index_at_589_nm": 1.8, "refractive_index_at_589_nm_by_polarisation": {"at 42° from c": 1.73, "along b": 1.82, "at 42° from a": 1.84}, "birefringence_at_long_wavelengths": 0.075, "birefringence_at_589_nm": 0.112, "abbe_number": 14, "onset_of_direct_absorption_at_1_per_μm_eV": 2.93, "onset_above_band_gap_eV": 0.14, "onset_of_direct_absorption_at_10_per_μm_eV": 4.1, "direct_absorption_at_589_nm_per_μm": 0, "efficiency_of_an_ideal_solar_cell_0.5_μm_thick_by_direct_absorption_percent": 5.1}, "structure": {"cell": {"a": 6.963, "b": 12.138, "c": 6.846, "beta": 90.44}, "sites": [["Rb", "4g", 0, 0.2317, 0], ["Rb", "4h", 0, 0.2181, 0.5], ["Rb", "4i", 0.3458, 0, 0.6888], ["Zn", "4i", 0.2061, 0, 0.1877], ["O", "2a", 0, 0, 0], ["O", "8j", 0.1931, 0.3657, 0.7247]], "relaxed_in": "r²SCAN", "starting_structure": "a calculated one, made by putting other elements into a structure from the Materials Project or the Crystallography Open Database and relaxing it with the learned potential PET-OMat"}, "ground_state": {"method": "r²SCAN", "program": "dft", "energy_above_hull_meV_per_atom": 8, "magnetic_order": "none"}, "notes_on_the_results": {"notes": ["Every transition is moved up by 0.96 eV, which makes the least direct gap 2.90 eV, as in HSE06. The band gap in HSE06 is 2.79 eV, and without phonons nothing is absorbed between the two.", "The transition across r²SCAN's least direct gap, at Γ, is weak: its Kane energy 2|p|²/m is 0.92 eV, as a mean over polarisations. No transition at that point up to 3.0 eV higher has a mean Kane energy of 1 eV.", "Some polarisation reaches 1 per μm at 2.90 eV, and at 3.64 eV all of them do, a spread of 0.74 eV. The first polarisation lies at 42° from a and the last at 42° from c, 89° apart.", "Up to 10 eV, the mean ε₂, smoothed by 0.1 eV, has peaks of 0.83 at 4.1 eV, 2.8 at 6.0 eV and 2.3 at 8.3 eV.", "Sunlight (AM1.5G) offers 3.2 mA/cm² above the band gap of 2.79 eV, of which a film 500 nm thick on a mirror, with no reflection at its front, absorbs 2.2 by direct transitions. With only the radiative loss of a perfect absorber with that gap, a film's efficiency would be 5.1%."]}, "run_times": {"this_property": ["HSE06 single point with band energies (13 atoms, 32 k-points, bands at 2 k-points): 16 s on 16 vCPUs (Intel Xeon).", "r²SCAN single point with independent-particle optics (13 atoms, 60 k-points, 30-point k-mesh for the optics, 109 bands, k·p interpolation between the k-points): 80 s on 4 vCPUs (Intel Xeon).", "r²SCAN single point with independent-particle optics (13 atoms, 60 k-points, 1 k-point for the optics, 22 empty bands): 37 s on 4 vCPUs (Intel Xeon).", "Together these used 12 vCPU-minutes."]}}